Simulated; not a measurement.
{"series": "Capture at the levels of N_O–v_Zn in wurtzite ZnO", "what_changes": "the charge", "about": "These values are gathered from the members' own records, and the series may have further members that aren't given here. A pair of members is compared in the methods that have both. The methods disagree on it if two put it in opposite orders, each by more than any stated margin, and it's otherwise too close to tell if one is within that margin. Signs are counted likewise. A percentage is null where the mean size is within the margin. Agreement between methods doesn't show that they're right.", "quantities": [{"quantity": "the level above the valence band, in eV", "methods_and_checks": ["DFT, in supercells of 120 to 224 sites, with the screened hybrid HSE06, r²SCAN with 1/ε∞ of exact exchange (DD-r²SCAN), the middle-range hybrid HISS and plain r²SCAN. Each has its own band edges and its own curves, along the line between the two charges' minima. A small v is a vacancy. HSE06's levels passed their lab check, missing 55 measured ones, mostly in Si, Ge and GaN, by 0.13 eV on average (10% of the gap), while HISS's and r²SCAN's failed it. HSE06's differences within a host missed by 0.14 eV, nearly their own mean size, its only three in oxides were about 0.4 eV too shallow, and no gate oxide or silicon nitride was checked."], "members": [{"member": "(+1/0)", "note": "0 is never the stable charge. Its own record has further notes.", "HSE06": 1.9, "DD-r²SCAN": 2.38, "HISS": 2.42, "r²SCAN": 0.93}, {"member": "(-1/-2)", "note": "-1 is never the stable charge. Its own record has further notes.", "HSE06": 1.44, "DD-r²SCAN": 1.91, "HISS": 1.96, "r²SCAN": 0.73}], "agreement": {"margin": 0.03, "all methods": {"on_each_member's_sign": {"disagree": 0}, "on_each_pair's_order": {"disagree": 0}}, "DD-r²SCAN against HSE06": {"on_each_member's_sign": {"disagree": 0}, "on_each_pair's_order": {"disagree": 0}, "mean_difference": 0.475, "mean_absolute_difference_as_percent_of_the_mean_size": 28.4, "mean_absolute_difference_in_changes_between_members_as_percent_of_their_mean_size": 2.2}, "HISS against HSE06": {"on_each_member's_sign": {"disagree": 0}, "on_each_pair's_order": {"disagree": 0}, "mean_absolute_difference_as_percent_of_the_mean_size": 31.1, "mean_absolute_difference_in_changes_between_members_as_percent_of_their_mean_size": 0.0}, "r²SCAN against HSE06": {"on_each_member's_sign": {"disagree": 0}, "on_each_pair's_order": {"disagree": 0}, "mean_difference": -0.84, "mean_absolute_difference_as_percent_of_the_mean_size": 50.3, "mean_absolute_difference_in_changes_between_members_as_percent_of_their_mean_size": 56.5}}}, {"quantity": "the mean of the two charges' relaxation energies, in eV", "methods_and_checks": ["DFT, in supercells of 120 to 224 sites, with the screened hybrid HSE06, r²SCAN with 1/ε∞ of exact exchange (DD-r²SCAN), the middle-range hybrid HISS and plain r²SCAN. Each has its own band edges and its own curves, along the line between the two charges' minima. A small v is a vacancy. These missed their lab check: 20 in HSE06, mostly in GaN, were too large by 0.17 eV on average (53% of their mean), as an offset and not a factor, though changes within a host were good to 28%."], "members": [{"member": "(+1/0)", "note": "0 is never the stable charge. Its own record has further notes. HSE06's, DD-r²SCAN's, HISS's and r²SCAN's rest on an extended curve.", "HSE06": 1.4, "DD-r²SCAN": 1.48, "HISS": 1.59, "r²SCAN": 1.11}, {"member": "(-1/-2)", "note": "-1 is never the stable charge. Its own record has further notes.", "HSE06": 0.79, "DD-r²SCAN": 0.91, "HISS": 1.07, "r²SCAN": 0.35}], "agreement": {"margin": 0.03, "all methods": {"on_each_member's_sign": {"disagree": 0}, "on_each_pair's_order": {"disagree": 0}}, "DD-r²SCAN against HSE06": {"on_each_member's_sign": {"disagree": 0}, "on_each_pair's_order": {"disagree": 0}, "mean_absolute_difference_as_percent_of_the_mean_size": 9.1, "mean_absolute_difference_in_changes_between_members_as_percent_of_their_mean_size": 6.6}, "HISS against HSE06": {"on_each_member's_sign": {"disagree": 0}, "on_each_pair's_order": {"disagree": 0}, "mean_difference": 0.235, "mean_absolute_difference_as_percent_of_the_mean_size": 21.5, "mean_absolute_difference_in_changes_between_members_as_percent_of_their_mean_size": 14.8}, "r²SCAN against HSE06": {"on_each_member's_sign": {"disagree": 0}, "on_each_pair's_order": {"disagree": 0}, "mean_difference": -0.365, "mean_absolute_difference_as_percent_of_the_mean_size": 33.3, "mean_absolute_difference_in_changes_between_members_as_percent_of_their_mean_size": 24.6}}}, {"quantity": "the classical barrier to capturing an electron, in eV, where the level is in the gap and the curves give one under 2.5", "methods_and_checks": ["DFT, in supercells of 120 to 224 sites, with the screened hybrid HSE06, r²SCAN with 1/ε∞ of exact exchange (DD-r²SCAN), the middle-range hybrid HISS and plain r²SCAN. Each has its own band edges and its own curves, along the line between the two charges' minima. A small v is a vacancy. These missed their lab check: half of 16 in HSE06 were 0.12 to 2.3 eV where the measured activation energy is under 0.09, so a high one doesn't show that the real capture is slow."], "members": [{"member": "(+1/0)", "note": "0 is never the stable charge. Its own record has further notes. DD-r²SCAN's, HISS's and r²SCAN's rest on an extended curve.", "DD-r²SCAN": 0.06, "HISS": 0.06}, {"member": "(-1/-2)", "note": "-1 is never the stable charge. Its own record has further notes.", "HSE06": 0.01, "DD-r²SCAN": 0.03, "HISS": 0.01, "r²SCAN": 0.01}]}, {"quantity": "the classical barrier to capturing a hole, in eV, where the level is in the gap and the curves give one under 2.5", "methods_and_checks": ["DFT, in supercells of 120 to 224 sites, with the screened hybrid HSE06, r²SCAN with 1/ε∞ of exact exchange (DD-r²SCAN), the middle-range hybrid HISS and plain r²SCAN. Each has its own band edges and its own curves, along the line between the two charges' minima. A small v is a vacancy. These missed their lab check: half of 16 in HSE06 were 0.12 to 2.3 eV where the measured activation energy is under 0.09, so a high one doesn't show that the real capture is slow."], "members": [{"member": "(+1/0)", "note": "0 is never the stable charge. Its own record has further notes. HSE06's and DD-r²SCAN's rest on an extended curve.", "r²SCAN": 0.0}, {"member": "(-1/-2)", "note": "-1 is never the stable charge. Its own record has further notes. HSE06's, DD-r²SCAN's, HISS's and r²SCAN's rest on an extended curve."}]}]}